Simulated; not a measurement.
{"formula": "MgNiAu6", "space_group": "P4/mmm", "property": "Bader charges", "method": {"name": "r²SCAN, with Bader's analysis of the density", "program": "our DFT code", "known_error": "In our tests on over 100 crystals, our DFT code's and VASP's mean charges of an element differed by 0.01 e in the median, and by about 0.3 e at most, in perchlorates, where our DFT code's match a calculation with all the electrons."}, "notes": ["A Bader charge is not an oxidation state: in a salt it's usually smaller, and in an alloy it also counts how the atoms share the space.", "Our own script averages the atoms' charges, and gives any maximum of the density on a bond between two like atoms of a non-metal or metalloid to those atoms.", "Electrons between the atoms, as in an electride, count as an atom's unless the density has a maximum there.", "The values leave out spin–orbit coupling."], "caution": "The crystal's structure or ground state is in some doubt; see the notes after the results.", "values": {"mean_charges_e": {"Mg": 1.65, "Ni": 0.35, "Au": -0.33}, "mean_basin_volumes_Å3": {"Mg": 5.5, "Ni": 11.8, "Au": 19.1}}, "structure": {"cell": {"a": 5.729, "c": 4.025}, "sites": [["Mg", "1a", 0, 0, 0], ["Ni", "1c", 0.5, 0.5, 0], ["Au", "2f", 0, 0.5, 0], ["Au", "4k", 0.2541, 0.2541, 0.5]], "relaxed_in": "r²SCAN", "starting_structure": "a calculated one from the Alexandria database"}, "ground_state": {"method": "r²SCAN", "program": "our DFT code", "energy_above_hull_meV_per_atom": 68, "magnetic_order": "ferromagnetic", "kind_of_order_is_decided_in_this_method": false}, "notes_on_the_results": {"notes": ["The remaining notes are on the crystal's structure and ground state.", "The magnetic order is undecided, since the lowest states are too close to rank with confidence. DFT often gives a metal weak moments that the real one lacks, so this one's may not be real."]}, "run_times": {"this_property": ["Our DFT code, r²SCAN single point with Bader charges (8 atoms, 720 k-points, spin-polarised): 4.0 min on 4 vCPUs (Intel Xeon)."]}}